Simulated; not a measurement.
{"material": "amorphous B₄₉Si₄₀P₁₁ oxide", "family": "silicate glasses and oxynitrides", "design": {"base": "B", "second": "P", "second_percent": 11, "third": "Si", "third_percent": 40, "fourth": null, "fourth_percent": 0, "nitrogen": 0}, "nominal_atomic_percent": {"B": 17.44, "O": 64.41, "P": 3.91, "Si": 14.23}, "method": "One cell of this glass, which learned potentials quenched from the melt and DFT then relaxed. One cell's values scatter about the glass's. Springs kept the hot anions from pairing. So fast a quench leaves more disorder than a real glass has, and the composition may really crystallise or unmix. VASP then calculated the cells in r²SCAN+rVV10 at one k-point, without spin. A learned potential proposes how the ions follow a strain or a field, and directions in which it slides are pinned. That can leave one cell's modulus a fifth too high. The moduli are Voigt's averages, an upper bound. Neighbours are counted within 1.32 times the cation's usual distance to its three nearest anions, and their means are over the cations. The mean bond length averages each kind of bond's median. The formation energy is from the elements' crystals and molecules, with no correction. The electrons' responses are plain r²SCAN's. The spectrum is of independent electrons on a finer mesh, with the empty bands raised by HSE06's shift. Tauc's line is fitted where α is 30,000 to 200,000 per cm, and no gap is given where it ends well below the cells' lowest transitions. The index is at 633 nm, from ε∞ in a finite field, with that spectrum's dispersion.", "check_against_measurements": {"summary": "Against measurements on dense films and bulk glasses of oxides and oxynitrides, this method's mean error, and its root-mean-square error in a change, were: density 1% low and 5% (45 cases); Young's modulus 18% low and 21% (29 cases); index 1% high and 3% (34 cases); dielectric constant κ 3% low and 37% (76 cases); Tauc gap 13% low and 23% (31 cases, and 1 with no value). Over amorphous materials of all sorts, they were 1% high and 2% for 50 bond lengths, and 1% high and 13% for 53 coordination numbers. No formation energy or thermal conductivity was compared.", "properties": {"density": {"bar": "met", "least_change_taken_as_resolved": "12%"}, "Young's modulus": {"bar": "missed, with an error in a change of 21% (23% among films), against a bar of 11% and 64% for predicting no change", "least_change_taken_as_resolved": "26%"}, "refractive index": {"bar": "missed, with an error in a change of 4.1% among films, against a bar of 3.5% and 19% for predicting no change", "least_change_taken_as_resolved": "7%"}, "dielectric constant κ": {"bar": "missed, with an error in a change of 37% (45% among films), against a bar of 15% and 90% for predicting no change", "least_change_taken_as_resolved": "57%"}, "Tauc gap": {"bar": "missed, with an error in a change of 23%, against a bar of 9% and 39% for predicting no change", "least_change_taken_as_resolved": "26%"}, "mean bond length": {"bar": "missed, with an error in a change of 2.7% among films, against a bar of 2% and 22% for predicting no change", "least_change_taken_as_resolved": "4%"}, "mean coordination number": {"bar": "missed, with an error in a change of 13% (15% among films), against a bar of 10% and 69% for predicting no change", "least_change_taken_as_resolved": "17%"}}}, "atoms_in_the_cell": {"B": 18, "O": 65, "P": 4, "Si": 14}, "density_g_per_cm3": 2.135, "mean_coordination": 3.5, "mean_bond_length_angstrom": 1.503, "formation_energy_ev_per_atom": -2.661, "static_dielectric_constant": 3.809, "refractive_index": 1.48, "tauc_gap_ev": 7.945, "electronic_dielectric_constant": 2.167, "hse06_gap_between_levels_at_gamma_ev": 6.912, "failures": ["It gave no elastic constants. They came out unstable, which this method's noise can cause."], "structure_from_the_learned_potential": {"cubic_cell_side_angstrom": 11.047, "positions_angstrom": {"B": [[9.86, 0.637, 0.191], [6.979, 10.242, 2.491], [10.647, 9.917, 1.869], [8.249, 0.406, 4.029], [3.726, 3.94, 5.951], [3.567, 9.35, 4.417], [8.567, 2.094, 9.787], [2.149, 8.311, 0.289], [6.907, 9.536, 9.291], [5.171, 5.097, 4.289], [5.223, 5.927, 10.898], [10.46, 7.292, 1.854], [1.731, 6.468, 2.027], [6.962, 1.557, 2.396], [6.601, 3.96, 2.525], [4.336, 2.753, 7.954], [3.175, 1.689, 1.61], [9.546, 10.617, 5.89]], "O": [[9.626, 2.23, 8.921], [7.985, 5.184, 8.379], [10.98, 2.689, 6.105], [7.742, 10.246, 3.616], [9.002, 7.24, 7.024], [4.311, 10.058, 7.254], [4.255, 6.592, 10.081], [0.803, 0.782, 8.225], [4.037, 4.861, 5.003], [2.269, 5.427, 8.734], [9.376, 3.62, 4.38], [4.589, 3.672, 6.961], [4.05, 9.927, 3.455], [9.814, 4.785, 6.514], [7.373, 5.584, 5.848], [4.803, 9.328, 0.369], [9.307, 0.433, 4.881], [5.717, 4.092, 3.57], [6.08, 5.115, 10.117], [2.389, 4.252, 0.012], [7.142, 9.211, 10.626], [0.972, 3.16, 9.203], [1.942, 1.253, 1.949], [4.875, 1.513, 7.825], [3.706, 10.891, 9.608], [8.417, 2.635, 6.502], [9.988, 4.238, 1.907], [3.567, 3.06, 9.028], [2.308, 7.535, 1.389], [5.677, 6.404, 4.289], [10.589, 1.866, 2.752], [0.412, 6.493, 2.365], [1.458, 1.273, 4.513], [1.944, 7.765, 10.091], [10.838, 10.584, 6.357], [0.845, 3.763, 3.899], [0.017, 1.083, 10.731], [2.47, 5.366, 2.334], [6.611, 2.745, 1.863], [8.64, 4.875, 10.85], [8.664, 1.182, 10.82], [7.47, 2.888, 9.666], [9.804, 10.715, 1.136], [6.063, 7.117, 0.511], [3.039, 8.736, 5.446], [7.448, 4.959, 2.194], [7.313, 8.647, 8.38], [2.297, 9.682, 0.426], [7.761, 1.563, 3.517], [6.682, 8.988, 1.988], [6.584, 0.338, 1.863], [1.685, 9.647, 7.535], [2.518, 3.274, 5.958], [3.966, 0.807, 0.922], [3.3, 7.633, 7.834], [0.363, 10.422, 2.895], [9.285, 6.744, 1.473], [3.594, 2.952, 1.903], [6.743, 7.987, 5.903], [8.565, 9.847, 6.407], [4.708, 5.187, 0.974], [10.672, 8.604, 1.606], [10.466, 9.748, 8.757], [8.162, 7.151, 3.973], [6.252, 10.681, 8.983]], "P": [[9.549, 3.339, 5.922], [7.073, 6.809, 4.878], [6.143, 8.603, 0.598], [0.344, 10.379, 7.819]], "Si": [[0.1, 1.828, 9.285], [3.097, 9.013, 7.065], [3.656, 10.492, 0.127], [0.832, 0.916, 3.045], [4.785, 0.034, 8.424], [8.81, 5.21, 1.359], [1.256, 2.77, 5.123], [2.319, 3.989, 9.481], [10.465, 3.423, 3.177], [2.956, 6.826, 9.212], [7.494, 4.517, 9.762], [8.55, 5.683, 6.999], [7.955, 8.47, 6.922], [3.339, 4.446, 1.313]]}}, "structure_relaxed_by_dft": {"cubic_cell_side_angstrom": 11.086, "positions_angstrom": {"B": [[9.922, 0.597, 0.207], [7.126, 10.25, 2.392], [10.715, 9.924, 1.919], [8.351, 0.401, 3.96], [3.752, 3.995, 5.991], [3.658, 9.307, 4.471], [8.587, 2.086, 9.895], [2.186, 8.33, 0.377], [6.868, 9.6, 9.259], [5.224, 5.113, 4.264], [5.227, 5.931, 10.929], [10.5, 7.263, 1.893], [1.755, 6.438, 2.075], [7.006, 1.534, 2.343], [6.588, 3.947, 2.472], [4.277, 2.817, 8.079], [3.205, 1.696, 1.638], [9.643, 10.659, 5.846]], "O": [[9.637, 2.251, 9.016], [7.944, 5.081, 8.362], [11.041, 2.772, 6.087], [7.926, 10.263, 3.495], [8.934, 7.229, 7.1], [4.289, 10.137, 7.391], [4.266, 6.621, 10.116], [0.79, 0.846, 8.265], [4.162, 4.917, 5.08], [2.218, 5.492, 8.838], [9.39, 3.62, 4.376], [4.523, 3.718, 7.07], [4.199, 9.759, 3.474], [9.782, 4.809, 6.497], [7.326, 5.6, 5.858], [4.871, 9.348, 0.365], [9.378, 0.451, 4.851], [5.705, 4.086, 3.523], [6.079, 5.123, 10.136], [2.324, 4.326, 0.095], [7.155, 9.097, 10.529], [0.938, 3.207, 9.298], [1.929, 1.323, 1.903], [4.801, 1.566, 7.963], [3.667, 10.963, 9.756], [8.503, 2.596, 6.51], [9.943, 4.218, 1.871], [3.536, 3.151, 9.167], [2.321, 7.515, 1.449], [5.758, 6.415, 4.187], [10.608, 1.878, 2.718], [0.413, 6.408, 2.323], [1.474, 1.348, 4.473], [1.973, 7.83, 10.2], [10.916, 10.711, 6.371], [0.801, 3.808, 3.847], [0.027, 1.077, 10.782], [2.541, 5.375, 2.435], [6.612, 2.719, 1.834], [8.646, 4.944, 10.84], [8.715, 1.155, 10.912], [7.478, 2.87, 9.799], [9.896, 10.66, 1.097], [6.07, 7.108, 0.524], [3.058, 8.829, 5.53], [7.426, 4.952, 2.124], [7.214, 8.847, 8.213], [2.353, 9.693, 0.565], [7.803, 1.548, 3.473], [6.829, 8.995, 1.887], [6.676, 0.304, 1.793], [1.671, 9.741, 7.598], [2.532, 3.361, 5.891], [4.02, 0.752, 1.068], [3.267, 7.703, 7.912], [0.395, 10.506, 2.902], [9.317, 6.756, 1.469], [3.635, 2.961, 1.895], [6.805, 8.026, 5.776], [8.714, 9.795, 6.297], [4.71, 5.183, 0.955], [10.739, 8.588, 1.815], [10.468, 9.868, 8.751], [8.28, 7.039, 3.974], [6.2, 10.771, 9.134]], "P": [[9.586, 3.354, 5.914], [7.128, 6.794, 4.826], [6.197, 8.59, 0.548], [0.335, 10.489, 7.838]], "Si": [[0.084, 1.861, 9.353], [3.084, 9.093, 7.151], [3.699, 10.508, 0.225], [0.839, 0.966, 3.013], [4.738, 0.087, 8.564], [8.802, 5.235, 1.323], [1.262, 2.846, 5.081], [2.265, 4.061, 9.6], [10.455, 3.436, 3.146], [2.944, 6.883, 9.288], [7.489, 4.505, 9.794], [8.501, 5.668, 7.016], [7.97, 8.508, 6.851], [3.345, 4.464, 1.354]]}}, "run_times": ["melt and quench on the learned potential PET-MAD-S 1.6 (with VASP's single points, to correct its pressure), 6 runs (101 to 104 atoms): 6,921 to 10,948 s each on 4 vCPUs (AMD EPYC).", "r²SCAN+rVV10 relaxation in VASP, 6 runs (101 to 104 atoms): 404 to 704 s each on 16 vCPUs (AMD EPYC).", "r²SCAN response to a field in VASP, 4 runs (101 to 104 atoms): 1,361 to 1,785 s each on 16 vCPUs (AMD EPYC, Intel Xeon).", "r²SCAN+rVV10 force constants in VASP, 4 runs (101 to 104 atoms): 490 to 831 s each on 16 vCPUs (AMD EPYC, Intel Xeon).", "r²SCAN+rVV10 elastic constants in VASP, 5 runs (101 to 104 atoms): 753 to 1,568 s each on 16 vCPUs (AMD EPYC).", "HSE06 levels in VASP, 4 runs (101 to 104 atoms): 156 to 201 s each on 16 vCPUs (AMD EPYC).", "r²SCAN optical spectrum in VASP, 4 runs (101 to 104 atoms): 539 to 689 s each on 16 vCPUs (AMD EPYC).", "r²SCAN response to a field in VASP (again, by damped steps, as the Born charges had missed their sum rule), 3 runs (101 to 104 atoms): 947 to 2,045 s each on 16 vCPUs (AMD EPYC, Intel Xeon).", "r²SCAN+rVV10 elastic constants in VASP, with no result: 1,123 s on 16 vCPUs (AMD EPYC)."]}